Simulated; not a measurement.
{"material": "amorphous SiO₂/largely crystalline HfO₂ with an oxide layer of 75% Li and 25% W", "family": "dipole layers between amorphous silica and largely crystalline hafnia", "design": {"dopant": "Li", "codopant": "W", "share": 25}, "added_cations_1e14_per_cm2": {"Li": 5.44, "W": 1.81}, "method": "Learned potentials made this structure. NEP89 quenched the two films, and PET-MAD relaxed them, and then, with every mass set to 25 u, melted the middle of the stack at 5000 K, held it at 3200 K for 4.5 ps, cooled it to 1400 K in 9 ps and then to 100 K, and relaxed it. r²SCAN at 500 eV (PAW, Γ point, dipole correction) then relaxed it for up to 12 steps, towards 0.12 eV/Å. Atoms tagged 0 stayed where the potentials put them, and those tagged 2 moved as one body. The undoped stacks' and crystalline oxides' values were calculated beforehand in the DFT code, with the same PAW files. A threshold shift is the vacuum step of a blank, which is the same stack with a layer of HfO₂, less this stack's.", "check_against_measurements": "This method missed its check: for six elements, differences between mean shifts were 0.32 V off, where 0.25 was allowed and predicting no change gives 0.44. That supports a large change's direction, and not its size. The other quantities are unchecked. No measured shift was compared for Li. No measured shift was compared for W.", "limits": "There is no silicon channel, gate metal or fixed charge, and the layer was put at the interface by hand. The potentials have no explicit long-range electrostatics. PET-MAD's energies favour large dipoles more than r²SCAN's do, so it probably exaggerates differences between layers. The slab's free faces can set its gap. The melt's height is fixed by an assumed volume for each oxide, which the added thickness mostly repeats.", "note": "This is one small glass. Its step scatters from glass to glass by 0.6 to 1.2 V, depending on the layer, so only the mean of many is a prediction. A state's shares are as the DFT code divides it among the atoms, and another division would give other shares.", "zero_of_the_shifts": "The blank only adds HfO₂ to HfO₂, which should shift nothing, yet its vacuum step lies 0.26 ± 0.05 V from that of the stack with no layer, for an unknown cause. So the zero of these shifts is unsure by about that much, and those from the blank were mostly more negative than the measured ones.", "threshold_shift_of_all_cells_V": {"mean": -0.741, "standard_error": 0.079, "cells": 127, "mean_from_the_stack_with_no_layer": -0.474}, "r2SCAN": {"vacuum_step_hafnia_less_silica_eV": -0.993, "slab_gap_eV": 3.043, "highest_filled_state_shares": {"O": 0.95, "Si": 0.0, "Hf": 0.05, "Li": 0.0, "W": 0.0}, "lowest_empty_state_shares": {"O": 0.38, "Si": 0.0, "Hf": 0.05, "Li": 0.0, "W": 0.57}, "threshold_shift_V": -0.507, "largest_force_left_eV_per_angstrom": 0.106, "dopants": {"Li": {"effective_coordination_number": 3.16, "oxygen_bond_angstrom": 1.957, "share_of_its_oxygens_on_Si": 0.47, "share_of_its_oxygens_on_Hf": 0.65}, "W": {"effective_coordination_number": 4.86, "oxygen_bond_angstrom": 1.863, "share_of_its_oxygens_on_Si": 0.18, "share_of_its_oxygens_on_Hf": 0.73}}, "Si_O_Si_bridges": 43, "oxygens_on_one_Si": 10, "O_O_bonds": 0}, "structure_from_the_learned_potentials": {"cell_angstrom": [10.5, 10.5, 28.0], "elements": "O Si O O O O Si O O O Si O O O Si O O Si O Si O Si O O O Si O Si Si O Si Si O O O O Si O O O O O Si O O O O O Si Si Si Si O O O O O O O O Si O O Si Si Si O O Si O Si O O Hf O Hf Hf Hf Hf O Hf O Hf Hf O O Hf O Hf O Hf O Hf O O Hf O O O Hf O Hf O O O O O O O O O O Hf O O O O O O O O O O O Hf Hf Hf O Hf O O Hf O O O O Hf O Hf O Hf O O O Li Li O Li O Li O O O W Li W O O O Li O", "tags": "01010000100110100100010101110100001000111101111011010101101111101001001111221122122112121211222211111221222112212122211112221221111212111222212111111111111111111", "positions_angstrom": [[2.121, 7.28, 5.208], [6.583, 9.259, 9.765], [10.264, 1.556, 7.943], [4.883, 3.4, 13.126], [2.691, 8.242, 7.698], [8.355, 8.876, 6.763], [4.831, 10.38, 6.092], [0.05, 10.174, 5.982], [5.683, 1.543, 11.556], [6.27, 8.581, 8.331], [0.687, 0.964, 6.72], [2.471, 3.284, 14.397], [1.638, 2.442, 9.619], [10.127, 7.461, 5.579], [0.454, 7.781, 13.077], [0.096, 8.623, 7.995], [5.405, 4.219, 6.358], [4.961, 5.351, 10.192], [1.073, 3.748, 7.548], [0.381, 2.865, 8.702], [3.674, 9.359, 5.514], [9.459, 3.408, 11.237], [3.021, 3.514, 5.685], [7.732, 8.468, 10.637], [0.8, 4.905, 5.224], [4.116, 3.404, 14.594], [10.476, 1.338, 13.935], [4.534, 2.713, 11.699], [0.868, 6.426, 5.792], [4.724, 3.75, 10.478], [1.425, 3.586, 5.973], [3.498, 0.993, 8.315], [4.831, 1.484, 5.618], [4.603, 10.494, 7.684], [7.084, 0.322, 9.722], [6.742, 6.724, 6.601], [9.913, 8.779, 6.533], [4.023, 2.496, 7.917], [3.554, 0.576, 9.883], [3.483, 6.069, 10.484], [7.933, 0.07, 12.166], [8.956, 4.588, 12.274], [6.857, 8.356, 6.845], [2.825, 8.663, 10.329], [5.997, 5.922, 11.242], [9.793, 3.66, 9.633], [8.101, 5.429, 14.7], [1.055, 6.288, 7.411], [2.392, 7.182, 10.792], [9.402, 5.11, 13.808], [1.317, 7.613, 8.301], [8.24, 8.962, 12.127], [0.813, 2.128, 5.57], [9.874, 8.655, 12.141], [2.126, 0.716, 7.462], [3.406, 9.956, 12.475], [2.989, 2.236, 11.835], [6.137, 9.443, 5.849], [8.174, 2.413, 11.154], [1.109, 7.066, 9.8], [3.77, 9.827, 10.933], [0.388, 2.922, 11.826], [1.81, 7.232, 12.303], [5.452, 5.758, 6.971], [7.204, 1.129, 11.156], [3.242, 7.932, 6.18], [4.287, 6.706, 6.365], [5.283, 9.193, 10.745], [4.372, 2.923, 6.374], [5.309, 5.519, 8.578], [1.538, 1.93, 11.167], [7.467, 8.283, 13.346], [3.044, 1.817, 17.901], [8.103, 6.187, 16.678], [2.706, 3.368, 20.771], [4.456, 4.782, 21.257], [4.183, 6.147, 16.525], [9.771, 3.496, 18.55], [4.456, 10.03, 21.27], [6.21, 5.894, 20.976], [6.074, 8.392, 18.652], [9.704, 3.365, 20.775], [0.956, 4.78, 21.257], [2.692, 8.5, 18.678], [8.14, 2.306, 18.044], [2.705, 0.642, 20.974], [3.252, 8.848, 14.221], [4.454, 8.656, 22.742], [9.698, 8.459, 18.464], [7.952, 3.407, 22.729], [6.298, 8.847, 15.022], [7.8, 10.209, 15.446], [9.706, 2.114, 22.358], [2.705, 8.616, 20.786], [4.452, 3.41, 22.727], [0.957, 10.028, 21.27], [7.882, 9.807, 19.031], [7.886, 4.389, 19.235], [9.802, 10.265, 17.285], [2.574, 3.556, 18.695], [6.014, 9.81, 17.159], [7.958, 4.78, 21.26], [0.955, 6.214, 22.787], [9.274, 7.762, 16.537], [4.456, 0.971, 22.787], [6.203, 3.37, 20.773], [6.203, 8.618, 20.787], [1.006, 9.86, 19.169], [4.899, 7.912, 13.753], [0.956, 0.97, 22.788], [0.958, 3.409, 22.727], [5.808, 1.807, 17.972], [2.706, 7.361, 22.366], [4.631, 4.095, 19.097], [7.961, 6.214, 22.79], [9.706, 0.637, 20.979], [6.208, 0.643, 20.976], [2.757, 4.949, 17.283], [0.832, 2.2, 18.95], [7.84, 7.254, 18.563], [0.916, 4.68, 19.179], [9.707, 5.892, 20.972], [9.704, 8.614, 20.785], [4.456, 6.216, 22.786], [4.33, 0.691, 16.824], [7.954, 10.028, 21.272], [6.206, 2.118, 22.357], [9.57, 4.998, 17.255], [1.173, 0.748, 17.615], [1.934, 1.062, 15.638], [0.075, 2.451, 16.625], [2.707, 2.119, 22.356], [4.462, 9.705, 19.212], [2.704, 5.895, 20.971], [3.057, 7.476, 15.742], [0.954, 7.475, 18.368], [7.806, 0.425, 17.33], [7.956, 0.969, 22.792], [9.707, 7.361, 22.366], [0.956, 8.656, 22.742], [6.208, 7.363, 22.368], [4.374, 7.229, 18.385], [7.951, 8.654, 22.743], [6.205, 7.273, 16.321], [5.822, 7.533, 12.172], [0.266, 9.787, 10.046], [4.602, 2.2, 15.542], [9.634, 9.336, 15.5], [1.036, 8.879, 14.095], [0.923, 5.809, 17.554], [4.54, 4.861, 15.096], [2.727, 9.835, 17.218], [4.579, 10.018, 15.123], [0.864, 2.434, 14.943], [0.505, 10.404, 12.885], [6.356, 3.45, 18.591], [0.981, 0.447, 11.208], [10.387, 4.017, 14.465], [10.22, 6.501, 13.652], [6.633, 4.959, 12.738], [6.394, 4.564, 17.216]]}, "structure_after_r2SCAN": {"cell_angstrom": [10.5, 10.5, 28.0], "elements": "O Si O O O O Si O O O Si O O O Si O O Si O Si O Si O O O Si O Si Si O Si Si O O O O Si O O O O O Si O O O O O Si Si Si Si O O O O O O O O Si O O Si Si Si O O Si O Si O O Hf O Hf Hf Hf Hf O Hf O Hf Hf O O Hf O Hf O Hf O Hf O O Hf O O O Hf O Hf O O O O O O O O O O Hf O O O O O O O O O O O Hf Hf Hf O Hf O O Hf O O O O Hf O Hf O Hf O O O Li Li O Li O Li O O O W Li W O O O Li O", "tags": "01010000100110100100010101110100001000111101111011010101101111101001001111221122122112121211222211111221222112212122211112221221111212111222212111111111111111111", "positions_angstrom": [[2.121, 7.28, 5.208], [6.718, 9.303, 9.713], [10.264, 1.556, 7.943], [4.963, 3.377, 13.022], [2.691, 8.242, 7.698], [8.355, 8.876, 6.763], [4.831, 10.38, 6.092], [0.05, 10.174, 5.982], [5.794, 1.512, 11.481], [6.27, 8.581, 8.331], [0.687, 0.964, 6.72], [2.598, 3.407, 14.306], [1.672, 2.389, 9.56], [10.127, 7.461, 5.579], [0.606, 7.81, 13.044], [0.096, 8.623, 7.995], [5.405, 4.219, 6.358], [4.852, 5.314, 10.152], [1.073, 3.748, 7.548], [0.381, 2.865, 8.702], [3.674, 9.359, 5.514], [9.56, 3.428, 11.212], [3.021, 3.514, 5.685], [7.925, 8.496, 10.5], [0.8, 4.905, 5.224], [4.23, 3.49, 14.495], [10.465, 1.39, 13.839], [4.634, 2.663, 11.612], [0.868, 6.426, 5.792], [4.842, 3.697, 10.4], [1.425, 3.586, 5.973], [3.498, 0.993, 8.315], [4.831, 1.484, 5.618], [4.603, 10.494, 7.684], [7.228, 0.363, 9.622], [6.742, 6.724, 6.601], [9.913, 8.779, 6.533], [4.023, 2.496, 7.917], [3.579, 0.472, 9.866], [3.251, 5.773, 10.299], [8.079, 0.077, 12.058], [9.144, 4.686, 12.152], [6.857, 8.356, 6.845], [3.274, 8.407, 10.37], [5.656, 6.053, 11.301], [9.855, 3.715, 9.617], [8.224, 5.488, 14.633], [1.055, 6.288, 7.411], [2.478, 7.084, 10.767], [9.484, 5.185, 13.689], [1.317, 7.613, 8.301], [8.374, 8.975, 12.012], [0.813, 2.128, 5.57], [10.017, 8.689, 12.091], [2.126, 0.716, 7.462], [3.514, 9.905, 12.477], [3.085, 2.19, 11.75], [6.137, 9.443, 5.849], [8.271, 2.444, 11.134], [1.132, 7.296, 9.855], [3.928, 9.765, 10.94], [0.485, 2.865, 11.763], [1.903, 7.18, 12.272], [5.452, 5.758, 6.971], [7.326, 1.149, 11.075], [3.242, 7.932, 6.18], [4.287, 6.706, 6.365], [5.518, 9.317, 10.815], [4.372, 2.923, 6.374], [5.309, 5.519, 8.578], [1.626, 1.86, 11.098], [7.54, 8.298, 13.191], [3.312, 1.837, 17.7], [8.391, 6.258, 16.555], [3.026, 3.447, 20.5], [4.777, 4.862, 20.986], [4.512, 6.251, 16.324], [10.098, 3.597, 18.3], [4.776, 10.109, 21.0], [6.531, 5.974, 20.706], [6.386, 8.43, 18.418], [10.025, 3.444, 20.504], [1.276, 4.859, 20.986], [2.99, 8.545, 18.336], [8.441, 2.431, 17.802], [3.026, 0.722, 20.704], [3.396, 9.056, 14.369], [4.775, 8.735, 22.472], [9.994, 8.55, 18.238], [8.273, 3.486, 22.459], [6.539, 8.959, 14.911], [8.085, 10.304, 15.23], [10.027, 2.193, 22.088], [3.026, 8.696, 20.516], [4.773, 3.49, 22.457], [1.278, 10.107, 21.0], [8.201, 9.901, 18.799], [8.184, 4.526, 18.944], [10.092, 10.356, 17.066], [2.885, 3.608, 18.446], [6.365, 9.859, 16.946], [8.278, 4.859, 20.99], [1.276, 6.294, 22.517], [9.512, 7.859, 16.337], [4.777, 1.05, 22.516], [6.524, 3.449, 20.502], [6.524, 8.697, 20.516], [1.372, 9.941, 18.885], [4.963, 7.943, 13.897], [1.277, 1.049, 22.518], [1.279, 3.488, 22.457], [6.169, 1.843, 17.786], [3.027, 7.44, 22.096], [4.945, 4.143, 18.857], [8.282, 6.293, 22.52], [10.026, 0.716, 20.709], [6.529, 0.722, 20.706], [3.138, 4.987, 17.04], [1.134, 2.282, 18.709], [8.163, 7.334, 18.416], [1.253, 4.765, 18.908], [10.028, 5.972, 20.702], [10.025, 8.693, 20.515], [4.777, 6.295, 22.516], [4.683, 0.764, 16.73], [8.275, 10.107, 21.002], [6.527, 2.197, 22.087], [9.922, 5.118, 17.028], [1.463, 0.83, 17.358], [2.034, 1.074, 15.323], [0.312, 2.556, 16.447], [3.028, 2.198, 22.086], [4.747, 9.823, 18.888], [3.025, 5.974, 20.701], [3.212, 7.603, 15.891], [1.234, 7.55, 18.152], [8.118, 0.529, 17.11], [8.277, 1.048, 22.522], [10.028, 7.44, 22.096], [1.277, 8.735, 22.472], [6.528, 7.442, 22.097], [4.689, 7.267, 18.237], [8.272, 8.734, 22.473], [6.481, 7.368, 16.24], [5.805, 7.682, 12.158], [0.296, 9.487, 10.304], [4.77, 2.376, 15.504], [9.889, 9.451, 15.313], [1.19, 8.917, 14.056], [1.272, 5.897, 17.273], [4.726, 5.016, 14.774], [3.036, 9.921, 16.848], [4.918, 10.235, 14.95], [0.961, 2.506, 14.733], [0.616, 10.449, 12.887], [6.678, 3.536, 18.346], [1.098, 0.368, 11.18], [10.495, 4.085, 14.304], [10.294, 6.588, 13.621], [5.761, 5.238, 13.06], [6.612, 4.627, 16.953]]}, "run_times": ["melt and quench of 2 cells with the learned potential PET-MAD, 64 runs (161 atoms): 2,930 to 5,419 s each on 4 vCPUs (AMD EPYC, Intel Xeon).", "r²SCAN relaxation, 127 runs (161 atoms): 95 to 744 s each on 16 vCPUs (AMD EPYC, Intel Xeon).", "HSE06 single point, 4 runs (161 atoms): 447 to 603 s each on 16 vCPUs (AMD EPYC, Intel Xeon)."]}